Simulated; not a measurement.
{"formula": "RhIrBi6", "space_group": "C2/m", "property": "relaxed structure and formation energy", "method": {"name": "r²SCAN+rVV10", "program": "dft"}, "notes": ["A learned potential took the relaxation's first steps, and DFT finished it. No distortion of lower symmetry was looked for, except any that an order of spins or orbitals brings, so the crystal may be unstable against one.", "The values with spin–orbit coupling rest on a further run, with no atom moved. All the others leave it out. In our tests on four compounds of Pb, formation energies lay 0.12 eV per atom below measured enthalpies on average without the coupling, and 0.03 below with it.", "The hull is built from a list of measured and predicted phases of these elements, in the same method. Most of those were relaxed by a learned potential and then loosely by DFT, which in a few left the potential's cell as it was.", "In our tests the cohesive energies of 22 transition metals missed by 0.4 eV per atom on average, and a compound carries its elements' errors in proportion.", "Without spin–orbit coupling, which lowers free atoms of Tl, Pb, Bi and Po, the cohesive energy is too high.", "A label such as Bi1 counts that element's sites, in the structure's order.", "The formation energy is relative to fcc Rh, fcc Ir and rhombohedral Bi.", "Our list of phases has no other structure of this formula, so none was compared."], "structure": {"cell": {"a": 13.665, "b": 9.667, "c": 9.67, "beta": 134.97}, "sites": [["Rh", "4e", 0.25, 0.25, 0], ["Ir", "4f", 0.25, 0.25, 0.5], ["Bi", "4i", 0.1559, 0, 0.4924], ["Bi", "4i", 0.1577, 0, 0.8218], ["Bi", "8j", 0.0005, 0.3361, 0.8436], ["Bi", "8j", 0.164, 0.3431, 0.6647]], "relaxed_in": "r²SCAN+rVV10", "before_relaxation": {"source": "a calculated one from the Alexandria database", "space_group": "C2/m", "cell": {"a": 13.847, "b": 9.792, "c": 9.794, "beta": 134.98}, "sites": [["Rh", "4e", 0.25, 0.25, 0], ["Ir", "4f", 0.25, 0.25, 0.5], ["Bi", "4i", 0.1568, 0, 0.4937], ["Bi", "4i", 0.1586, 0, 0.8225], ["Bi", "8j", 0.0003, 0.3364, 0.8426], ["Bi", "8j", 0.1635, 0.3422, 0.664]]}}, "values": {"formation_energy_eV_per_atom": -0.114, "energy_above_hull_meV_per_atom": 0, "cohesive_energy_eV_per_atom": 3.7, "band_gap_eV": 0.0, "states_at_fermi_level_per_eV_per_atom": null, "unenhanced_sommerfeld_coefficient_mJ_per_K2_per_mol_of_atoms": null, "density_g_per_cm3": 11.38, "volume_Å3_per_atom": 28.24, "magnetic_order": "none", "formation_energy_with_spin_orbit_eV_per_atom": -0.05, "band_gap_with_spin_orbit_eV": 0.0, "states_at_fermi_level_with_spin_orbit_per_eV_per_atom": null, "dimensions_of_bonding": 3, "is_polar": false, "nearest_neighbours_Å": {"Rh–Bi": 2.7, "Ir–Bi": 2.71}, "neighbours": {"Rh": "6 Bi (2 at 2.70 and 4 at 2.71 Å) [octahedron, angles 85 to 95°]", "Ir": "6 Bi (2 at 2.71 and 4 at 2.72 Å) [octahedron, angles 85 to 95°]", "Bi1": "2 Ir at 2.71 Å (126° apart) and 2 Bi at 3.03 and 3.17 Å", "Bi2": "2 Rh at 2.71 Å (126° apart) and 2 Bi at 3.03 and 3.17 Å", "Bi3": "1 Rh at 2.70 Å, 1 Ir at 2.72 Å and 2 Bi at 3.03 and 3.17 Å", "Bi4": "1 Rh at 2.71 Å, 1 Ir at 2.72 Å and 2 Bi at 3.03 and 3.17 Å"}, "lowest_mixture_of_other_formulas": [{"formula": "IrBi3", "space_group": "Im-3", "share_of_atoms": 0.5, "formation_energy_eV_per_atom": -0.052, "structure_is_by_analogy": true}, {"formula": "RhBi2", "space_group": "P2_1/c", "share_of_atoms": 0.375, "formation_energy_eV_per_atom": -0.232, "structure_is_from": "the Materials Project"}, {"formula": "Bi", "share_of_atoms": 0.125}], "energy_above_that_mixture_meV_per_atom": -1}, "notes_on_the_results": {"notes": ["The relaxed crystal is itself among the listed phases, one from Alexandria.", "No moments survive from a start with parallel spins.", "It has no gap, as the valence and conduction bands overlap, by at least 0.26 eV.", "With spin–orbit coupling it has no gap, as the valence and conduction bands overlap by at least 0.21 eV. Without it there is none, as they overlap by at least 0.26 eV. The two overlaps come from different k-points, so a change in them needn't all be the coupling's.", "No value is given for the states at the Fermi level or the Sommerfeld coefficient, since the k-mesh may be too coarse for them."], "on_the_method": {"known_error": "On compounds with a large volume per atom in our tests, it missed measured formation enthalpies by 0.06 eV per atom and volumes by 1.7% on average. Its competing phases and elements may have used any of our builds. Put on one zero, their energies agreed within 0.13 meV per atom in nine of ten, but about one magnetic run in fifty ended in another state."}}, "run_times": {"relaxation_and_ground_state": ["The learned potential PET-MAD, first guess at the structure, which DFT may not use (16 atoms): 14 s on 4 vCPUs (Intel Xeon).", "r²SCAN+rVV10 single point, 4 runs (16 atoms): from 9 s (72 k-points, light settings) to 26 s (192 k-points) on 16 vCPUs, summing to 74 s.", "r²SCAN+rVV10 relaxation (16 atoms, 105 k-points, 5 steps): 32 s on 16 vCPUs (Intel Xeon).", "r²SCAN+rVV10 single point with band energies, 3 runs (16 atoms, 105 k-points): from 29 s (bands at 60 k-points) to 56 s (bands at 171 k-points) on 16 vCPUs (Intel Xeon), summing to 1.9 min.", "r²SCAN+rVV10 single point with density of states (16 atoms, 45 k-points, 360-point k-mesh for the density of states): 51 s on 16 vCPUs (Intel Xeon).", "r²SCAN+rVV10+SOC single point with density of states (16 atoms, 45 k-points, 360-point k-mesh for the density of states): 1.7 min on 16 vCPUs (Intel Xeon).", "r²SCAN+rVV10+SOC single point with band energies (16 atoms, 45 k-points, bands at 13 k-points): 52 s on 16 vCPUs (Intel Xeon).", "Together these used 1.9 vCPU-hours."]}}